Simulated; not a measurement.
{"formula": "PdSnSe4", "space_group": "C2/m", "property": "electric field gradients and quadrupole couplings", "method": {"name": "r²SCAN+rVV10", "program": "dft", "known_error": "In our tests on 74 crystals, 83 quadrupole couplings of various elements lay typically 10% from the measured ones, and within 25% four times in five, though small ones can be far off."}, "notes": ["The gradients are for atoms at rest. Vzz is the tensor's principal value of largest size. A site's number counts its element's sites in the structure's order.", "Spin–orbit coupling is left out, which can move the gradients at and beside Sn. In our tests it moved some heavy elements' by next to nothing, and Bi's in Bi₂Se₃ by over half."], "caution": "The crystal's structure or ground state is in some doubt; see the notes after the results.", "values": {"sites": {"Pd": {"Vzz_1e21_V_per_m2": null}, "Sn": {"Vzz_1e21_V_per_m2": -3.11, "asymmetry": 0.51}, "Se1": {"Vzz_1e21_V_per_m2": 12.1, "asymmetry": 0.28, "Vzz_axis": "towards a neighbouring Pd"}, "Se2": {"Vzz_1e21_V_per_m2": -11.6, "asymmetry": 0.26, "Vzz_axis": "at 78° to its shortest bond (to Pd)"}}}, "structure": {"cell": {"a": 11.631, "b": 3.782, "c": 6.48, "beta": 100.63}, "sites": [["Pd", "2a", 0, 0, 0], ["Sn", "2d", 0, 0.5, 0.5], ["Se", "4i", 0.1317, 0, 0.3571], ["Se", "4i", 0.3784, 0, 0.1062]], "relaxed_in": "r²SCAN+rVV10", "starting_structure": "a calculated one from the Open Quantum Materials Database"}, "ground_state": {"method": "r²SCAN+rVV10", "program": "dft", "energy_above_hull_meV_per_atom": 0, "magnetic_order": "none"}, "notes_on_the_results": {"notes": ["In 10²¹ V/m², Vzz comes out as +0.68 (asymmetry 0.13) at Pd. That isn't given as a value, since it's what is left of large parts that cancel, on which our codes have disagreed.", "By Löwdin's projections, Se1's p orbital along the axis of Vzz holds 1.41 electrons, and the two across it 1.49 each on average; Se2's p orbital along the axis of Vzz holds 1.50 electrons, and the two across it 1.41 each on average. These counts move charge from anions to cations, so they compare only between sites with like neighbours, and to about 0.03 electron. In our tests an imbalance of under 0.2 electron followed the gradient poorly.", "The remaining notes are on the crystal's structure and ground state.", "The crystal's relaxation began in space group P-1 with 6 atoms in the primitive cell, and ended within 0.03 Å of the higher symmetry of space group C2/m.", "In r²SCAN+rVV10, a gap as narrow as this crystal's is often half the real one, or less."]}, "run_times": {"this_property": ["r²SCAN+rVV10 single point with electric field gradients (6 atoms, 300 k-points): 8 s on 16 vCPUs (AMD EPYC).", "r²SCAN+rVV10 single point (6 atoms, 300 k-points): 10 s on 16 vCPUs (AMD EPYC).", "Together these used 4.8 vCPU-minutes."]}}